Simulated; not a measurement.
{"material": "amorphous SiO₂/largely crystalline HfO₂ with an oxide layer of 75% Ca and 25% Sc", "family": "dipole layers between amorphous silica and largely crystalline hafnia", "design": {"dopant": "Ca", "codopant": "Sc", "share": 25}, "added_cations_1e14_per_cm2": {"Ca": 5.44, "Sc": 1.81}, "method": "Learned potentials made this structure. NEP89 quenched the two films, and PET-MAD relaxed them, and then, with every mass set to 25 u, melted the middle of the stack at 5000 K, held it at 3200 K for 4.5 ps, cooled it to 1400 K in 9 ps and then to 100 K, and relaxed it. r²SCAN at 500 eV (PAW, Γ point, dipole correction) then relaxed it for up to 12 steps, towards 0.12 eV/Å. Atoms tagged 0 stayed where the potentials put them, and those tagged 2 moved as one body. The undoped stacks' and crystalline oxides' values were calculated beforehand in the DFT code, with the same PAW files. A threshold shift is the vacuum step of a blank, which is the same stack with a layer of HfO₂, less this stack's.", "check_against_measurements": "This method missed its check: for six elements, differences between mean shifts were 0.32 V off, where 0.25 was allowed and predicting no change gives 0.44. That supports a large change's direction, and not its size. The other quantities are unchecked. No measured shift was compared for Ca. Measured with Sc alone, in other stacks: −0.05 V for a whole film of its oxide, with fixed charge taken out (Adachi et al., ECS Transactions 11(4), 157, 2007).", "limits": "There is no silicon channel, gate metal or fixed charge, and the layer was put at the interface by hand. The potentials have no explicit long-range electrostatics. PET-MAD's energies favour large dipoles more than r²SCAN's do, so it probably exaggerates differences between layers. The slab's free faces can set its gap. The melt's height is fixed by an assumed volume for each oxide, which the added thickness mostly repeats.", "note": "This is one small glass. Its step scatters from glass to glass by 0.6 to 1.2 V, depending on the layer, so only the mean of many is a prediction. A state's shares are as the DFT code divides it among the atoms, and another division would give other shares.", "zero_of_the_shifts": "The blank only adds HfO₂ to HfO₂, which should shift nothing, yet its vacuum step lies 0.26 ± 0.05 V from that of the stack with no layer, for an unknown cause. So the zero of these shifts is unsure by about that much, and those from the blank were mostly more negative than the measured ones.", "threshold_shift_of_all_cells_V": {"mean": -0.64, "standard_error": 0.078, "cells": 128, "mean_from_the_stack_with_no_layer": -0.376}, "r2SCAN": {"vacuum_step_hafnia_less_silica_eV": -0.032, "slab_gap_eV": 3.622, "highest_filled_state_shares": {"O": 0.95, "Si": 0.0, "Hf": 0.04, "Ca": 0.0, "Sc": 0.0}, "lowest_empty_state_shares": {"O": 0.3, "Si": 0.05, "Hf": 0.0, "Ca": 0.01, "Sc": 0.63}, "threshold_shift_V": -0.735, "largest_force_left_eV_per_angstrom": 0.101, "dopants": {"Ca": {"effective_coordination_number": 5.27, "oxygen_bond_angstrom": 2.346, "share_of_its_oxygens_on_Si": 0.48, "share_of_its_oxygens_on_Hf": 0.56}, "Sc": {"effective_coordination_number": 4.44, "oxygen_bond_angstrom": 2.059, "share_of_its_oxygens_on_Si": 0.6, "share_of_its_oxygens_on_Hf": 0.4}}, "Si_O_Si_bridges": 43, "oxygens_on_one_Si": 10, "O_O_bonds": 0}, "structure_from_the_learned_potentials": {"cell_angstrom": [10.5, 10.5, 29.0], "elements": "O Si Si O O Si Si O O Si O O O O O O Si Si O O O O O Si O O O O O Si O O Si Si Si O O O O O Si O Si O O Si O Si O O O O O O Si Si Si O Si O Si O O O O O Si Si Si O O O O O Hf O O O O O Hf O Hf O Hf O O O O Hf O O O O O Hf O Hf Hf O Hf O O Hf Hf O O O O Hf O O Hf O O Hf Hf O Hf Hf O Hf Hf O O O Hf O O O O Hf O Hf O O Hf Hf O O O O O O O O Ca Ca O O Sc O O O Ca O Sc O Ca Ca Ca", "tags": "10001001011011011111001100001111101001110010110010011001110010110010011122221221212122121122222112222121121211221221121211111121211221122211111111111111111111111", "positions_angstrom": [[1.257, 2.708, 11.091], [0.858, 0.258, 6.729], [0.683, 7.931, 6.381], [0.767, 7.976, 8.011], [6.405, 9.903, 12.189], [5.648, 7.048, 6.636], [1.409, 3.101, 6.794], [2.101, 9.014, 10.146], [6.904, 7.275, 5.583], [1.232, 2.285, 12.672], [0.324, 8.38, 12.504], [8.52, 2.298, 8.256], [2.901, 8.553, 12.698], [4.624, 0.894, 10.973], [2.857, 6.079, 8.101], [1.821, 6.503, 13.822], [7.129, 5.322, 13.608], [4.05, 1.615, 12.372], [8.505, 7.707, 11.459], [1.428, 8.812, 14.972], [10.346, 3.455, 6.536], [1.143, 9.414, 5.847], [1.506, 3.278, 13.9], [9.648, 8.843, 11.511], [4.306, 6.373, 5.98], [8.108, 4.556, 7.035], [7.948, 8.412, 7.668], [8.141, 2.042, 5.783], [9.031, 10.237, 11.99], [8.309, 2.977, 9.696], [9.748, 3.712, 9.825], [10.12, 1.882, 12.906], [3.083, 8.251, 11.117], [8.178, 8.204, 6.047], [5.501, 10.052, 10.854], [1.36, 10.481, 8.252], [1.685, 6.778, 5.853], [4.117, 4.552, 9.847], [6.477, 9.762, 9.621], [7.866, 5.158, 12.022], [8.206, 0.493, 6.337], [6.148, 6.028, 7.784], [6.361, 0.196, 13.664], [6.993, 0.261, 7.432], [7.343, 6.823, 14.183], [1.555, 8.048, 13.547], [1.627, 2.932, 8.381], [8.802, 3.104, 6.86], [10.071, 9.186, 9.986], [5.395, 8.51, 7.365], [6.852, 3.969, 9.286], [8.069, 2.067, 11.021], [3.089, 6.681, 10.813], [9.749, 0.4, 6.851], [2.838, 5.842, 6.507], [0.883, 3.532, 9.764], [7.763, 6.39, 10.9], [6.169, 6.554, 10.838], [6.639, 9.308, 8.1], [1.596, 1.596, 6.161], [8.731, 1.259, 12.333], [2.412, 4.269, 6.221], [4.583, 8.743, 10.875], [4.286, 3.189, 12.218], [9.667, 7.594, 5.858], [8.064, 9.692, 5.342], [2.921, 5.565, 9.627], [0.899, 9.18, 9.102], [7.376, 5.182, 8.352], [8.314, 6.029, 9.393], [7.652, 1.241, 13.559], [1.43, 5.022, 9.945], [4.593, 6.576, 21.846], [4.263, 8.325, 23.657], [3.114, 10.075, 23.232], [7.071, 4.826, 23.611], [3.256, 8.372, 19.889], [9.516, 8.328, 23.655], [7.114, 10.079, 21.652], [8.438, 1.341, 19.63], [0.45, 1.326, 22.125], [0.263, 4.565, 16.228], [5.707, 4.825, 22.133], [8.444, 8.304, 19.859], [3.117, 3.075, 23.229], [1.819, 4.831, 23.608], [3.398, 10.06, 17.832], [7.12, 6.57, 21.65], [3.362, 2.813, 17.834], [7.348, 10.097, 19.515], [4.59, 3.076, 21.838], [4.589, 10.078, 21.847], [9.841, 6.579, 21.842], [1.818, 1.326, 23.598], [9.515, 4.831, 23.658], [2.113, 10.086, 19.569], [3.155, 4.618, 15.852], [8.37, 6.576, 23.235], [5.705, 1.328, 22.136], [9.513, 1.321, 23.653], [8.368, 3.077, 23.24], [0.796, 9.918, 17.976], [1.865, 3.08, 21.645], [2.245, 3.123, 19.591], [1.949, 3.062, 16.205], [7.12, 3.076, 21.653], [0.692, 1.231, 19.926], [9.841, 3.08, 21.849], [3.233, 4.861, 19.564], [9.977, 1.302, 18.214], [9.834, 10.076, 21.837], [7.074, 8.325, 23.603], [10.072, 4.809, 18.164], [1.865, 10.073, 21.644], [1.869, 6.575, 21.645], [7.328, 3.13, 19.407], [7.26, 6.55, 19.438], [4.259, 1.33, 23.657], [4.639, 8.39, 18.402], [3.117, 6.575, 23.233], [0.711, 4.838, 19.952], [4.718, 1.301, 18.335], [2.18, 6.572, 19.527], [6.012, 2.844, 17.94], [8.856, 3.036, 17.765], [6.042, 4.874, 19.913], [0.456, 4.83, 22.13], [6.052, 6.967, 17.78], [1.822, 8.328, 23.602], [8.486, 4.876, 19.478], [0.723, 8.359, 20.04], [8.368, 10.075, 23.234], [7.071, 1.33, 23.612], [9.903, 8.314, 18.504], [5.931, 8.314, 20.004], [4.261, 4.821, 23.652], [0.454, 8.329, 22.127], [5.703, 8.327, 22.133], [8.732, 6.801, 17.736], [5.949, 10.054, 18.007], [0.883, 3.066, 18.126], [5.938, 1.275, 19.997], [8.774, 9.964, 17.904], [0.236, 1.399, 16.246], [6.408, 9.517, 14.716], [7.61, 4.142, 14.509], [3.255, 4.757, 13.627], [1.772, 6.406, 16.078], [4.973, 1.023, 13.586], [3.354, 6.924, 17.786], [5.496, 4.563, 11.177], [2.856, 1.385, 15.676], [3.291, 1.285, 19.826], [5.508, 5.368, 13.142], [7.382, 7.962, 16.116], [0.719, 6.658, 18.081], [1.755, 10.432, 16.17], [2.478, 1.202, 12.641], [5.739, 7.775, 12.95], [9.279, 3.046, 15.273], [4.652, 4.824, 17.741]]}, "structure_after_r2SCAN": {"cell_angstrom": [10.5, 10.5, 29.0], "elements": "O Si Si O O Si Si O O Si O O O O O O Si Si O O O O O Si O O O O O Si O O Si Si Si O O O O O Si O Si O O Si O Si O O O O O O Si Si Si O Si O Si O O O O O Si Si Si O O O O O Hf O O O O O Hf O Hf O Hf O O O O Hf O O O O O Hf O Hf Hf O Hf O O Hf Hf O O O O Hf O O Hf O O Hf Hf O Hf Hf O Hf Hf O O O Hf O O O O Hf O Hf O O Hf Hf O O O O O O O O Ca Ca O O Sc O O O Ca O Sc O Ca Ca Ca", "tags": "10001001011011011111001100001111101001110010110010011001110010110010011122221221212122121122222112222121121211221221121211111121211221122211111111111111111111111", "positions_angstrom": [[1.279, 2.696, 11.036], [0.858, 0.258, 6.729], [0.683, 7.931, 6.381], [0.767, 7.976, 8.011], [6.351, 9.879, 12.167], [5.648, 7.048, 6.636], [1.409, 3.101, 6.794], [2.09, 8.983, 10.143], [6.904, 7.275, 5.583], [1.198, 2.209, 12.588], [0.31, 8.363, 12.404], [8.52, 2.298, 8.256], [2.886, 8.465, 12.685], [4.598, 0.868, 10.918], [2.857, 6.079, 8.101], [1.697, 6.392, 13.663], [6.998, 5.288, 13.558], [4.004, 1.582, 12.31], [8.488, 7.658, 11.427], [1.328, 8.656, 14.893], [10.346, 3.455, 6.536], [1.143, 9.414, 5.847], [1.445, 3.201, 13.807], [9.604, 8.811, 11.452], [4.306, 6.373, 5.98], [8.108, 4.556, 7.035], [7.948, 8.412, 7.668], [8.141, 2.042, 5.783], [8.932, 10.16, 11.971], [8.285, 2.969, 9.695], [9.728, 3.686, 9.848], [10.096, 1.792, 12.78], [3.072, 8.205, 11.098], [8.178, 8.204, 6.047], [5.472, 10.028, 10.825], [1.36, 10.481, 8.252], [1.685, 6.778, 5.853], [4.06, 4.489, 9.792], [6.475, 9.741, 9.619], [7.759, 5.12, 11.988], [8.206, 0.493, 6.337], [6.148, 6.028, 7.784], [6.303, 0.182, 13.628], [6.993, 0.261, 7.432], [7.239, 6.77, 14.15], [1.494, 7.949, 13.457], [1.627, 2.932, 8.381], [8.802, 3.104, 6.86], [10.049, 9.217, 9.95], [5.395, 8.51, 7.365], [6.852, 3.969, 9.286], [8.017, 2.016, 10.981], [3.089, 6.638, 10.789], [9.749, 0.4, 6.851], [2.838, 5.842, 6.507], [0.86, 3.534, 9.745], [7.713, 6.364, 10.879], [6.128, 6.546, 10.764], [6.639, 9.308, 8.1], [1.596, 1.596, 6.161], [8.683, 1.195, 12.278], [2.412, 4.269, 6.221], [4.559, 8.715, 10.842], [4.236, 3.152, 12.159], [9.667, 7.594, 5.858], [8.064, 9.692, 5.342], [2.888, 5.532, 9.608], [0.899, 9.18, 9.102], [7.376, 5.182, 8.352], [8.316, 6.012, 9.388], [7.616, 1.206, 13.521], [1.376, 5.039, 9.908], [4.362, 6.447, 21.658], [4.032, 8.196, 23.469], [2.883, 9.947, 23.043], [6.841, 4.697, 23.422], [3.038, 8.251, 19.709], [9.285, 8.2, 23.466], [6.883, 9.95, 21.463], [8.213, 1.192, 19.428], [0.22, 1.197, 21.936], [0.029, 4.439, 16.061], [5.476, 4.696, 21.944], [8.223, 8.179, 19.693], [2.886, 2.946, 23.04], [1.588, 4.702, 23.419], [3.146, 9.938, 17.639], [6.889, 6.441, 21.461], [3.135, 2.701, 17.668], [7.104, 9.961, 19.33], [4.359, 2.947, 21.65], [4.358, 9.95, 21.658], [9.611, 6.45, 21.653], [1.587, 1.197, 23.409], [9.284, 4.702, 23.469], [1.885, 9.961, 19.4], [2.942, 4.526, 15.73], [8.139, 6.447, 23.046], [5.474, 1.199, 21.947], [9.282, 1.193, 23.464], [8.138, 2.948, 23.051], [0.542, 9.811, 17.817], [1.634, 2.951, 21.456], [2.016, 3.003, 19.418], [1.74, 2.949, 16.047], [6.89, 2.947, 21.464], [0.463, 1.1, 19.744], [9.61, 2.951, 21.66], [3.001, 4.746, 19.388], [9.758, 1.162, 18.048], [9.604, 9.947, 21.648], [6.843, 8.197, 23.414], [9.838, 4.69, 18.01], [1.634, 9.944, 21.456], [1.638, 6.446, 21.456], [7.09, 2.985, 19.212], [7.03, 6.408, 19.267], [4.028, 1.201, 23.468], [4.401, 8.263, 18.222], [2.886, 6.446, 23.044], [0.487, 4.711, 19.77], [4.48, 1.178, 18.143], [1.955, 6.454, 19.353], [5.785, 2.7, 17.736], [8.616, 2.896, 17.583], [5.811, 4.743, 19.706], [0.225, 4.701, 21.942], [5.83, 6.855, 17.606], [1.591, 8.199, 23.413], [8.257, 4.728, 19.304], [0.507, 8.23, 19.853], [8.137, 9.946, 23.045], [6.84, 1.201, 23.424], [9.675, 8.183, 18.349], [5.703, 8.19, 19.812], [4.031, 4.693, 23.463], [0.224, 8.2, 21.938], [5.472, 8.198, 21.944], [8.511, 6.651, 17.596], [5.705, 9.92, 17.815], [0.641, 2.934, 17.96], [5.712, 1.153, 19.794], [8.514, 9.796, 17.694], [0.036, 1.282, 16.073], [6.317, 9.492, 14.66], [7.361, 4.034, 14.405], [3.168, 4.698, 13.552], [1.529, 6.282, 15.93], [4.927, 1.02, 13.535], [3.119, 6.809, 17.602], [5.432, 4.555, 11.136], [2.655, 1.274, 15.515], [3.064, 1.153, 19.639], [5.387, 5.395, 13.056], [7.213, 7.951, 16.093], [0.487, 6.524, 17.914], [1.576, 10.315, 16.055], [2.44, 1.123, 12.541], [5.637, 7.767, 12.956], [8.998, 2.916, 15.236], [4.431, 4.708, 17.586]]}, "run_times": ["melt and quench of 2 cells with the learned potential PET-MAD, 64 runs (161 atoms): 2,062 to 7,058 s each on 4 vCPUs (AMD EPYC, Intel Xeon).", "r²SCAN relaxation, 128 runs (161 atoms): 92 to 856 s each on 16 vCPUs (AMD EPYC, Intel Xeon).", "HSE06 single point, 4 runs (161 atoms): 427 to 442 s each on 16 vCPUs (AMD EPYC)."]}